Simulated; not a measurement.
{"formula": "ZrPdGe", "space_group": "Pnma", "property": "Raman spectrum", "method": {"name": "harmonic modes at Γ, from force constants by perturbation theory in r²SCAN", "program": "The DFT code, with our own scripts for the modes and their symmetries", "known_error": "In our tests on 8 metals, half of 23 measured Raman lines were met within 2.1%, but three were 13 to 15% off."}, "notes": ["Only a few kinds of bond are examined in naming a mode's motion, so it may also stretch others.", "The lines' areas aren't calculated.", "The k-points can move a metal's low modes far: in our tests a denser mesh raised one by half in one metal, and made a large imaginary one real in another."], "caution": "Some of these results are doubtful; see the notes after them.", "structure": {"cell": {"a": 6.707, "b": 3.963, "c": 7.736}, "sites": [["Zr", "4c", 0.0299, 0.25, 0.1849], ["Pd", "4c", 0.1412, 0.25, 0.5614], ["Ge", "4c", 0.2521, 0.25, 0.8773]], "relaxed_in": "r²SCAN", "starting_structure": "a calculated one from the Materials Project"}, "values": {"lines_allowed_by_symmetry": 18, "strongest_line_cm-1": null, "strongest_line_percent_of_area": null, "strongest_line_efficiency_1e-9_per_cm_per_sr": null, "total_efficiency_1e-9_per_cm_per_sr": null, "lines": [{"frequency_cm-1": 102, "symmetry": "B1g", "kinetic_energy_and_motion": "Ge 38%, Pd 34%, Zr 28%"}, {"frequency_cm-1": 106, "symmetry": "Ag", "kinetic_energy_and_motion": "Ge 42%, Pd 31%, Zr 27%"}, {"frequency_cm-1": 114, "symmetry": "Ag", "kinetic_energy_and_motion": "Ge 36%, Pd 34%, Zr 30%"}, {"frequency_cm-1": 126, "symmetry": "B3g", "kinetic_energy_and_motion": "Pd 77%, Ge 23%"}, {"frequency_cm-1": 131, "symmetry": "B2g", "kinetic_energy_and_motion": "Pd 72%, Ge 19%"}, {"frequency_cm-1": 141, "symmetry": "B1g", "kinetic_energy_and_motion": "Pd 51%, Zr 48%"}, {"frequency_cm-1": 142, "symmetry": "Ag", "kinetic_energy_and_motion": "Pd 75%, Zr 20%; stretches Pd–Ge"}, {"frequency_cm-1": 145, "symmetry": "B2g", "kinetic_energy_and_motion": "Pd 90%"}, {"frequency_cm-1": 155, "symmetry": "B2g", "kinetic_energy_and_motion": "Zr 56%, Ge 26%, Pd 18%"}, {"frequency_cm-1": 162, "symmetry": "B3g", "kinetic_energy_and_motion": "Zr 97%"}, {"frequency_cm-1": 165, "symmetry": "Ag", "kinetic_energy_and_motion": "Zr 63%, Pd 37%"}, {"frequency_cm-1": 191, "symmetry": "B2g", "kinetic_energy_and_motion": "Zr 85%"}, {"frequency_cm-1": 204, "symmetry": "B2g", "kinetic_energy_and_motion": "Ge 79%; stretches Pd–Ge"}, {"frequency_cm-1": 229, "symmetry": "B3g", "kinetic_energy_and_motion": "Ge 75%, Pd 22%; stretches Pd–Ge"}, {"frequency_cm-1": 236, "symmetry": "Ag", "kinetic_energy_and_motion": "Ge 61%, Zr 29%; stretches Pd–Ge"}, {"frequency_cm-1": 239, "symmetry": "Ag", "kinetic_energy_and_motion": "Ge 57%, Zr 31%; stretches Pd–Ge"}, {"frequency_cm-1": 243, "symmetry": "B2g", "kinetic_energy_and_motion": "Ge 58%, Zr 35%; stretches Pd–Ge"}, {"frequency_cm-1": 252, "symmetry": "B1g", "kinetic_energy_and_motion": "Ge 62%, Zr 24%; stretches Pd–Ge"}], "optical_modes_by_where_symmetry_allows_them": {"Raman": "6Ag + 3B1g + 6B2g + 3B3g", "infrared": "5B1u + 2B2u + 5B3u", "neither Raman nor infrared": "3Au"}}, "ground_state": {"method": "r²SCAN", "program": "dft", "energy_above_hull_meV_per_atom": 0, "magnetic_order": "none"}, "notes_on_the_results": {"notes": ["In r²SCAN the crystal has no gap, so any laser would be in resonance.", "A separate calculation of its harmonic spectrum, by frozen waves, found no imaginary mode at its own wavevectors."]}, "run_times": {"this_property": ["r²SCAN DFPT Γ-point phonons with their ground state (12 atoms, 450 k-points): 37 min on 16 vCPUs (Intel Xeon)."]}}